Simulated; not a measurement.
{"formula": "YFe6Ge6", "space_group": "Cmcm", "property": "relaxed structure and formation energy", "method": {"name": "r²SCAN", "program": "dft", "known_error": "On magnetic metals in our tests, it missed measured formation enthalpies by 0.08 eV per atom and volumes by 2% on average. Its competing phases and elements may have used one too. Put on one zero, their energies agreed within 0.13 meV per atom in nine of ten, but about one magnetic run in fifty ended in another state."}, "notes": ["A learned potential took the relaxation's first steps, and DFT finished it. No distortion of lower symmetry was looked for, except any that an order of spins or orbitals brings, so the crystal may be unstable against one.", "The hull is built from a list of measured and predicted phases of these elements, in the same method. Most of those were relaxed by a learned potential and then loosely by DFT, which in a few left the potential's cell as it was.", "In our tests the cohesive energies of 22 transition metals missed by 0.4 eV per atom on average, and a compound carries its elements' errors in proportion.", "The states at the Fermi level are averaged over about 0.1 eV.", "A label such as Fe1 counts that element's sites, in the structure's order.", "The formation energy is relative to hcp Y (ferromagnetic in r²SCAN, unlike the real metal; the moments lower it by about 40 meV per atom), ferromagnetic bcc Fe and diamond Ge.", "r²SCAN puts the magnetic metals Cr, Fe and Co too low in energy beside many of their compounds, so one that has been made can seem unstable, most of all where that element is among its competing phases. In our tests, the formation energies of CoSb, Co₂P, Zr₂Co, HfCo₂, FeGe, FeSi and Cr₃Si lay about 0.1 to 0.2 eV per atom above measured ones, but those of Pt's alloys with Cr or Fe (CrPt₃, FePt, FePt₃ and Fe₃Pt) lay about as far below.", "r²SCAN can give a metal moments that are too large, or that the real one lacks, and can choose the wrong order."], "values": {"formation_energy_eV_per_atom": -0.211, "energy_above_hull_meV_per_atom": 2, "cohesive_energy_eV_per_atom": 4.47, "band_gap_eV": 0.0, "states_at_fermi_level_per_eV_per_atom": 0.35, "unenhanced_sommerfeld_coefficient_mJ_per_K2_per_mol_of_atoms": 0.83, "density_g_per_cm3": 7.7, "volume_Å3_per_atom": 14.27, "magnetic_order": "antiferromagnetic", "kind_of_order_is_decided_in_this_method": true, "net_moment_μB_per_formula_unit": 0.0, "dimensions_of_bonding": 3, "is_polar": false, "nearest_neighbours_Å": {"Fe–Ge": 2.48, "Ge–Ge": 2.51, "Y–Ge": 2.83}, "neighbours": {"Y": "8 Ge at 2.83 to 3.00 Å and 12 Fe (4 at 3.24, 4 at 3.28 and 4 at 3.30 Å)", "Fe1, Fe2 and Fe3": "6 Ge at 2.48 to 2.68 Å, 4 Fe at 2.56 Å and 2 Y at 3.24 to 3.30 Å", "Ge1": "6 Fe (2 at 2.48 and 4 at 2.54 Å), 3 Ge (1 at 2.91 and 2 at 2.97 Å) and 1 Y at 2.97 Å", "Ge2": "6 Fe (4 at 2.52 and 2 at 2.53 Å) and 3 Ge (1 at 2.91 and 2 at 2.93 Å)", "Ge3": "6 Fe (4 at 2.51 and 2 at 2.55 Å), 2 Y at 2.96 Å and 3 Ge (2 at 2.97 and 1 at 2.98 Å)", "Ge4": "6 Fe at 2.52 Å, 3 Ge (2 at 2.97 and 1 at 2.98 Å) and 3 Y (2 at 2.97 and 1 at 3.00 Å)", "Ge5": "1 Ge at 2.51 Å, 6 Fe (2 at 2.67 and 4 at 2.68 Å) and 1 Y at 2.83 Å"}, "lowest_mixture_of_other_formulas": [{"formula": "Fe3Ge", "space_group": "Pm-3m", "share_of_atoms": 0.41, "formation_energy_eV_per_atom": -0.075, "structure_is_from": "the Materials Project"}, {"formula": "YFe2Ge2", "space_group": "I4/mmm", "share_of_atoms": 0.385, "formation_energy_eV_per_atom": -0.473, "structure_is_from": "the Materials Project"}, {"formula": "Ge", "share_of_atoms": 0.205}], "energy_above_that_mixture_meV_per_atom": 2}, "structure": {"cell": {"a": 8.175, "b": 17.699, "c": 5.128}, "sites": [["Y", "4c", 0, 0.1274, 0.25], ["Fe", "8d", 0.25, 0.25, 0], ["Fe", "8e", 0.2499, 0, 0], ["Fe", "8g", 0.2496, 0.3751, 0.25], ["Ge", "4c", 0, 0.2955, 0.25], ["Ge", "4c", 0, 0.46, 0.25], ["Ge", "4c", 0, 0.7895, 0.25], ["Ge", "4c", 0, 0.9579, 0.25], ["Ge", "8g", 0.1535, 0.6247, 0.25]], "relaxed_in": "r²SCAN", "before_relaxation": {"source": "a calculated one from the Materials Project", "space_group": "Cmcm", "cell": {"a": 8.123, "b": 17.639, "c": 5.112}, "sites": [["Y", "4c", 0, 0.1268, 0.25], ["Fe", "8d", 0.25, 0.25, 0], ["Fe", "8e", 0.2502, 0, 0], ["Fe", "8g", 0.2495, 0.3749, 0.25], ["Ge", "4c", 0, 0.2949, 0.25], ["Ge", "4c", 0, 0.4589, 0.25], ["Ge", "4c", 0, 0.789, 0.25], ["Ge", "4c", 0, 0.9578, 0.25], ["Ge", "8g", 0.1534, 0.6244, 0.25]]}}, "notes_on_the_results": {"notes": ["Another structure of this formula, one built by analogy with a form of ErFe₆Ge₆, in space group P6/mmm, lies 2 meV per atom above the crystal, which counts as a tie, and has nearly the same volume.", "The relaxed crystal is itself among the listed phases, one from the Materials Project, and the Materials Project or the COD lists a sample in its space group."]}, "run_times": {"relaxation_and_ground_state": ["The learned potential PET-OMat, first guess at the structure, which DFT may not use (26 atoms): 7 s on 4 vCPUs (Intel Xeon).", "r²SCAN single point (26 atoms, 24 k-points, spin-polarised): 30 s on 4 vCPUs (AMD EPYC).", "r²SCAN single point, 78 runs: from 13 s (26 atoms, 120 k-points, light settings) to 4.6 min (26 atoms, 120 k-points, spin-polarised, light settings) on 16 vCPUs (AMD EPYC), summing to 82 min.", "r²SCAN relaxation, 3 runs (spin-polarised): from 49 s (26 atoms, 120 k-points, 5 steps) to 2.3 min (52 atoms, 64 k-points, 5 steps) on 16 vCPUs (AMD EPYC), summing to 4.5 min.", "r²SCAN single point with band energies (52 atoms, 112 k-points, bands at 94 k-points, spin-polarised): 5.5 min on 16 vCPUs (AMD EPYC).", "Together these used 25 vCPU-hours."]}}